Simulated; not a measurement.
{"formula": "Sc3IrO", "space_group": "R-3c", "property": "relaxed structure and formation energy", "method": {"name": "r²SCAN", "program": "dft", "known_error": "On compounds other than oxides and halides in our tests, it missed measured formation enthalpies by 0.06 eV per atom and volumes by 1.6% on average. Its competing phases and elements may have used one too. Put on one zero, their energies agreed within 0.13 meV per atom in nine of ten, but about one magnetic run in fifty ended in another state."}, "notes": ["A learned potential took the relaxation's first steps, and DFT finished it. No distortion of lower symmetry was looked for, except any that an order of spins or orbitals brings, so the crystal may be unstable against one.", "The values with spin–orbit coupling rest on a further run, with no atom moved and the spins started along c. All the others leave it out.", "The hull is built from a list of measured and predicted phases of these elements, in the same method. Most of those were relaxed by a learned potential and then loosely by DFT, which in a few left the potential's cell as it was.", "In our tests the cohesive energies of 22 transition metals missed by 0.4 eV per atom on average, and a compound carries its elements' errors in proportion.", "The states at the Fermi level are averaged over about 0.1 eV.", "The formation energy is relative to hcp Sc (ferromagnetic in r²SCAN, unlike the real metal; the moments lower it by about 40 meV per atom), fcc Ir and O₂ molecules.", "r²SCAN can give a metal moments that are too large, or that the real one lacks, and can choose the wrong order."], "caution": "Some of these results are doubtful; see the notes after them.", "values": {"formation_energy_eV_per_atom": -1.801, "energy_above_hull_meV_per_atom": 18, "cohesive_energy_eV_per_atom": 6.21, "band_gap_eV": 0.0, "states_at_fermi_level_per_eV_per_atom": 0.9, "unenhanced_sommerfeld_coefficient_mJ_per_K2_per_mol_of_atoms": 2.13, "density_g_per_cm3": 7.08, "volume_Å3_per_atom": 16.09, "magnetic_order": "ferromagnetic", "kind_of_order_is_decided_in_this_method": false, "net_moment_μB_per_formula_unit": 0.56, "formation_energy_with_spin_orbit_eV_per_atom": -1.801, "band_gap_with_spin_orbit_eV": 0.0, "states_at_fermi_level_with_spin_orbit_per_eV_per_atom": 0.87, "dimensions_of_bonding": 3, "is_polar": false, "nearest_neighbours_Å": {"Sc–O": 2.21, "Sc–Ir": 2.58}, "neighbours": {"Sc": "2 O at 2.21 Å (155° apart), 3 Ir (1 at 2.58 and 2 at 3.08 Å) and 8 Sc (4 at 3.08 and 4 at 3.17 Å)", "Ir": "9 Sc (3 at 2.58 and 6 at 3.08 Å)", "O": "6 Sc at 2.21 Å [OSc₆ octahedron]"}, "lowest_mixture_of_other_formulas": [{"formula": "Sc11Ir4", "space_group": "Fm-3m", "share_of_atoms": 0.571, "formation_energy_eV_per_atom": -0.746, "structure_is_from": "the Materials Project"}, {"formula": "Sc2O3", "space_group": "Ia-3", "share_of_atoms": 0.333, "formation_energy_eV_per_atom": -3.857, "structure_is_from": "the Materials Project"}, {"formula": "ScIr", "space_group": "Pm-3m", "share_of_atoms": 0.095, "formation_energy_eV_per_atom": -1.122, "structure_is_from": "the Materials Project"}], "energy_above_that_mixture_meV_per_atom": 18}, "structure": {"cell": {"a": 6.12, "c": 14.881}, "sites": [["Sc", "18e", 0.4217, 0, 0.25], ["Ir", "6a", 0, 0, 0.25], ["O", "6b", 0, 0, 0]], "relaxed_in": "r²SCAN", "before_relaxation": {"source": "a guess, made by putting other elements into another crystal's structure, and relaxing or resizing it with learned potentials", "space_group": "C2/c", "cell": {"a": 10.595, "b": 6.072, "c": 6.045, "beta": 124.61}, "sites": [["Sc", "4e", 0, 0.6972, 0.25], ["Sc", "8f", 0.2272, 0.0504, 0.6774], ["Ir", "4e", 0, 0.2567, 0.25], ["O", "4c", 0.25, 0.25, 0]]}}, "notes_on_the_results": {"notes": ["Its moments are too faint for the states to be ranked, so the kind of order isn't decided.", "The crystal's relaxation began in space group C2/c with 10 atoms in the primitive cell, and ended within 0.03 Å of the higher symmetry of space group R-3c.", "Another structure of this formula, one from Alexandria in space group Cmcm, lies 22 meV per atom above the crystal."]}, "run_times": {"relaxation_and_ground_state": ["The learned potential PET-MAD, first guess at the structure, which DFT may not use (10 atoms): 25 s on 4 vCPUs (Intel Xeon).", "r²SCAN single point, 2 runs (10 atoms): 8 s (192 k-points, light settings) and 9 s (60 k-points, spin-polarised) on 4 vCPUs (AMD EPYC).", "r²SCAN single point, 6 runs (10 atoms, 192 k-points, spin-polarised, light settings): 10 to 17 s each on 16 vCPUs (AMD EPYC), summing to 79 s.", "r²SCAN relaxation, 4 runs (10 atoms, spin-polarised): from 17 s (6×6×6 k-mesh, 4 steps) to 60 s (6×6×6 k-mesh, 7 steps) on 16 vCPUs (AMD EPYC), summing to 2.7 min.", "r²SCAN single point with band energies (10 atoms, 8×8×8 k-mesh, bands at 400 k-points, spin-polarised): 31 s on 16 vCPUs (AMD EPYC).", "r²SCAN single point with density of states (10 atoms, 5×5×5 k-mesh, 10×10×10 k-mesh for the density of states, spin-polarised): 16 s on 16 vCPUs (AMD EPYC).", "r²SCAN+SOC single point with density of states (10 atoms, 5×5×5 k-mesh, 10×10×10 k-mesh for the density of states): 2.2 min on 16 vCPUs (AMD EPYC).", "Together these used 1.9 vCPU-hours."]}}